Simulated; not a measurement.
{"material": "amorphous SiO₂/largely crystalline HfO₂ with an oxide layer of 50% B and 50% Ce", "family": "dipole layers between amorphous silica and largely crystalline hafnia", "design": {"dopant": "B", "codopant": "Ce", "share": 50}, "added_cations_1e14_per_cm2": {"B": 3.63, "Ce": 3.63}, "method": "Learned potentials made this structure. NEP89 quenched the two films, and PET-MAD relaxed them, and then, with every mass set to 25 u, melted the middle of the stack at 5000 K, held it at 3200 K for 4.5 ps, cooled it to 1400 K in 9 ps and then to 100 K, and relaxed it. r²SCAN at 500 eV (PAW, Γ point, dipole correction) then relaxed it for up to 12 steps, towards 0.12 eV/Å. Atoms tagged 0 stayed where the potentials put them, and those tagged 2 moved as one body. The undoped stacks' and crystalline oxides' values were calculated beforehand in the DFT code, with the same PAW files. A threshold shift is the vacuum step of a blank, which is the same stack with a layer of HfO₂, less this stack's.", "check_against_measurements": "This method missed its check: for six elements, differences between mean shifts were 0.32 V off, where 0.25 was allowed and predicting no change gives 0.44. That supports a large change's direction, and not its size. The other quantities are unchecked. No measured shift was compared for B. No measured shift was compared for Ce.", "limits": "There is no silicon channel, gate metal or fixed charge, and the layer was put at the interface by hand. The potentials have no explicit long-range electrostatics. PET-MAD's energies favour large dipoles more than r²SCAN's do, so it probably exaggerates differences between layers. The slab's free faces can set its gap. The melt's height is fixed by an assumed volume for each oxide, which the added thickness mostly repeats.", "note": "This is one small glass. Its step scatters from glass to glass by 0.6 to 1.2 V, depending on the layer, so only the mean of many is a prediction. A state's shares are as the DFT code divides it among the atoms, and another division would give other shares.", "zero_of_the_shifts": "The blank only adds HfO₂ to HfO₂, which should shift nothing, yet its vacuum step lies 0.26 ± 0.05 V from that of the stack with no layer, for an unknown cause. So the zero of these shifts is unsure by about that much, and those from the blank were mostly more negative than the measured ones.", "threshold_shift_of_all_cells_V": {"mean": -0.518, "standard_error": 0.064, "cells": 124, "mean_from_the_stack_with_no_layer": -0.257}, "r2SCAN": {"vacuum_step_hafnia_less_silica_eV": -1.38, "slab_gap_eV": 1.354, "highest_filled_state_shares": {"Si": 0.0, "O": 0.95, "Hf": 0.05, "Ce": 0.0, "B": 0.0}, "lowest_empty_state_shares": {"Si": 0.0, "O": 0.04, "Hf": 0.0, "Ce": 0.96, "B": 0.0}, "threshold_shift_V": -0.702, "largest_force_left_eV_per_angstrom": 0.114, "dopants": {"B": {"effective_coordination_number": 2.91, "oxygen_bond_angstrom": 1.362, "share_of_its_oxygens_on_Si": 0.27, "share_of_its_oxygens_on_Hf": 0.73}, "Ce": {"effective_coordination_number": 4.99, "oxygen_bond_angstrom": 2.225, "share_of_its_oxygens_on_Si": 0.39, "share_of_its_oxygens_on_Hf": 0.56}}, "Si_O_Si_bridges": 41, "oxygens_on_one_Si": 14, "O_O_bonds": 0}, "structure_from_the_learned_potentials": {"cell_angstrom": [10.5, 10.5, 29.0], "elements": "Si Si Si O O Si O Si O O O O O Si O Si O Si O O O Si O O Si O O O O O Si Si Si O Si Si O Si O O O O Si O Si O O O O O Si Si O O O Si Si O O O Si O O Si O O O O O O O O Hf O O O Hf O O O O O O O O O O O Hf Hf O O O O Hf O Hf Hf Hf Hf Hf O O O O Hf O Hf O Hf Hf O O O O Hf O O Hf O Hf Hf Hf O O Hf Hf O Hf Hf O O O O Hf O O O O O O O O O O Ce O O O B O O O O Ce B O Ce O O O B B Ce O O", "tags": "1000001001111010101000100000111111001100000110100011111111101111011010001222122122122221111112211121212112121222112111222112211122122121112212211111111111111111111111", "positions_angstrom": [[5.367, 5.53, 11.363], [4.351, 6.326, 8.763], [2.448, 8.462, 7.914], [2.838, 4.144, 6.074], [7.627, 9.33, 5.216], [5.653, 1.527, 7.663], [5.246, 0.63, 8.938], [7.677, 0.293, 5.911], [6.146, 0.677, 6.344], [2.932, 2.728, 12.066], [9.209, 4.201, 9.712], [4.151, 5.928, 10.324], [6.617, 4.632, 10.77], [7.079, 5.138, 6.016], [5.552, 9.298, 12.652], [1.261, 4.443, 6.324], [1.537, 4.747, 13.07], [0.442, 7.311, 6.265], [4.526, 8.796, 10.309], [1.574, 8.473, 6.531], [0.241, 3.421, 5.523], [9.214, 2.897, 5.839], [10.293, 1.912, 16.519], [8.537, 1.519, 5.18], [8.112, 7.9, 5.846], [5.745, 7.101, 8.605], [7.882, 7.853, 7.467], [10.353, 6.924, 7.716], [1.124, 3.732, 10.519], [0.173, 0.101, 11.398], [0.106, 7.558, 9.214], [9.386, 10.159, 10.511], [8.189, 5.09, 10.627], [0.344, 6.162, 10.017], [7.291, 6.694, 8.456], [4.309, 4.074, 6.752], [6.984, 6.287, 15.987], [6.113, 5.325, 17.056], [3.362, 9.729, 8.262], [4.557, 2.524, 7.065], [8.149, 4.062, 5.455], [8.451, 0.153, 7.328], [8.473, 1.536, 8.197], [9.627, 8.746, 9.724], [4.13, 10.194, 9.609], [7.405, 5.312, 7.608], [1.508, 8.351, 9.21], [3.285, 7.091, 7.828], [7.002, 2.208, 8.267], [9.685, 7.836, 5.412], [4.792, 8.177, 11.783], [1.508, 3.483, 12.068], [8.096, 6.528, 9.836], [5.995, 7.044, 11.6], [0.464, 2.398, 12.844], [0.545, 0.706, 12.857], [3.355, 1.183, 12.263], [9.049, 0.975, 9.608], [2.142, 0.43, 13.063], [4.376, 4.826, 8.187], [5.448, 0.744, 14.489], [4.656, 4.913, 12.662], [8.179, 9.82, 11.533], [0.299, 4.616, 9.448], [0.984, 4.418, 7.944], [3.427, 0.554, 10.77], [3.478, 7.572, 12.506], [9.368, 2.627, 7.437], [4.859, 4.976, 16.107], [7.318, 6.586, 5.282], [1.026, 5.926, 5.686], [5.529, 4.662, 5.827], [7.125, 8.26, 17.638], [3.836, 6.46, 21.998], [6.323, 1.214, 23.757], [3.836, 9.96, 21.999], [1.532, 1.11, 17.505], [6.365, 6.461, 21.8], [1.118, 6.456, 21.821], [4.916, 4.48, 20.172], [6.322, 4.712, 23.754], [3.523, 1.207, 23.818], [1.659, 3.219, 18.261], [8.763, 8.208, 23.82], [1.077, 4.707, 23.777], [6.323, 8.217, 23.75], [9.092, 2.954, 22.005], [0.693, 7.417, 15.601], [9.45, 6.614, 15.863], [1.065, 5.21, 18.539], [8.801, 5.175, 12.121], [2.331, 1.1, 19.48], [6.994, 0.196, 14.479], [6.365, 9.968, 21.796], [2.374, 6.458, 23.4], [2.79, 6.517, 17.977], [4.048, 6.308, 19.503], [1.845, 8.277, 17.026], [10.21, 1.205, 22.3], [6.596, 3.332, 19.52], [7.616, 9.959, 23.385], [4.393, 2.869, 18.231], [1.119, 9.959, 21.819], [4.951, 1.026, 20.18], [2.98, 10.044, 17.486], [2.374, 2.956, 23.4], [7.67, 4.793, 20.113], [10.207, 4.705, 22.303], [9.399, 4.959, 14.457], [7.615, 6.458, 23.387], [2.374, 9.958, 23.401], [9.092, 9.956, 22.003], [7.444, 8.276, 19.69], [4.35, 8.153, 20.199], [6.367, 2.957, 21.797], [3.125, 2.987, 19.758], [5.664, 8.242, 16.041], [8.41, 8.493, 15.871], [7.615, 2.955, 23.386], [3.523, 8.208, 23.817], [4.954, 4.71, 22.281], [4.019, 3.119, 16.298], [6.855, 10.358, 19.721], [1.12, 2.952, 21.818], [3.838, 2.959, 22.001], [8.58, 6.491, 19.836], [3.651, 9.959, 19.392], [10.219, 5.182, 19.964], [4.953, 8.212, 22.279], [4.955, 1.21, 22.28], [0.006, 4.998, 16.775], [1.079, 8.209, 23.777], [8.761, 4.705, 23.818], [1.819, 8.763, 19.324], [10.208, 8.208, 22.302], [8.502, 6.724, 17.842], [7.968, 10.087, 17.875], [2.532, 4.916, 19.966], [1.079, 1.209, 23.777], [8.765, 1.204, 23.819], [10.109, 8.106, 20.228], [9.093, 6.457, 22.008], [3.522, 4.709, 23.815], [0.443, 7.267, 18.255], [8.81, 7.011, 13.704], [9.079, 0.125, 16.033], [5.388, 2.05, 15.434], [4.465, 10.104, 15.135], [4.736, 1.186, 13.088], [0.64, 8.095, 19.36], [6.834, 4.034, 17.623], [3.355, 8.03, 15.577], [10.059, 0.152, 14.008], [2.565, 4.43, 15.458], [3.39, 6.02, 13.98], [4.427, 8.853, 15.574], [2.415, 1.914, 15.942], [7.504, 8.843, 13.22], [5.694, 6.425, 18.216], [0.473, 9.912, 17.001], [5.659, 6.943, 14.087], [6.068, 7.102, 15.299], [8.996, 5.694, 13.361], [0.658, 3.564, 15.232], [7.62, 1.653, 19.612], [5.5, 9.656, 18.442]]}, "structure_after_r2SCAN": {"cell_angstrom": [10.5, 10.5, 29.0], "elements": "Si Si Si O O Si O Si O O O O O Si O Si O Si O O O Si O O Si O O O O O Si Si Si O Si Si O Si O O O O Si O Si O O O O O Si Si O O O Si Si O O O Si O O Si O O O O O O O O Hf O O O Hf O O O O O O O O O O O Hf Hf O O O O Hf O Hf Hf Hf Hf Hf O O O O Hf O Hf O Hf Hf O O O O Hf O O Hf O Hf Hf Hf O O Hf Hf O Hf Hf O O O O Hf O O O O O O O O O O Ce O O O B O O O O Ce B O Ce O O O B B Ce O O", "tags": "1000001001111010101000100000111111001100000110100011111111101111011010001222122122122221111112211121212112121222112111222112211122122121112212211111111111111111111111", "positions_angstrom": [[5.295, 5.547, 11.372], [4.351, 6.326, 8.763], [2.448, 8.462, 7.914], [2.838, 4.144, 6.074], [7.627, 9.33, 5.216], [5.653, 1.527, 7.663], [5.2, 0.704, 8.959], [7.677, 0.293, 5.911], [6.146, 0.677, 6.344], [2.859, 2.723, 12.068], [9.169, 4.228, 9.748], [4.103, 5.973, 10.314], [6.569, 4.651, 10.803], [7.079, 5.138, 6.016], [5.781, 9.234, 12.864], [1.261, 4.443, 6.324], [1.42, 4.737, 13.054], [0.442, 7.311, 6.265], [4.764, 8.974, 10.394], [1.574, 8.473, 6.531], [0.241, 3.421, 5.523], [9.214, 2.897, 5.839], [10.274, 2.183, 16.517], [8.537, 1.519, 5.18], [8.112, 7.9, 5.846], [5.745, 7.101, 8.605], [7.882, 7.853, 7.467], [10.353, 6.924, 7.716], [1.086, 3.728, 10.5], [0.19, 0.064, 11.377], [0.112, 7.556, 9.208], [9.412, 10.182, 10.45], [8.136, 5.127, 10.653], [0.334, 6.165, 10.018], [7.291, 6.694, 8.456], [4.309, 4.074, 6.752], [6.971, 6.497, 15.928], [6.163, 5.562, 17.077], [3.362, 9.729, 8.262], [4.557, 2.524, 7.065], [8.149, 4.062, 5.455], [8.451, 0.153, 7.328], [8.473, 1.536, 8.197], [9.631, 8.756, 9.693], [4.121, 10.227, 9.616], [7.405, 5.312, 7.608], [1.517, 8.342, 9.216], [3.285, 7.091, 7.828], [7.002, 2.208, 8.267], [9.685, 7.836, 5.412], [4.961, 8.276, 11.848], [1.435, 3.474, 12.049], [8.079, 6.551, 9.843], [5.981, 7.01, 11.638], [0.382, 2.392, 12.807], [0.498, 0.716, 12.825], [3.283, 1.174, 12.219], [9.13, 1.018, 9.576], [2.089, 0.449, 13.092], [4.376, 4.826, 8.187], [5.436, 0.996, 14.396], [4.474, 4.962, 12.622], [8.154, 9.929, 11.428], [0.26, 4.623, 9.436], [0.984, 4.418, 7.944], [3.277, 0.538, 10.727], [3.529, 7.812, 12.461], [9.368, 2.627, 7.437], [4.826, 5.206, 16.279], [7.318, 6.586, 5.282], [1.026, 5.926, 5.686], [5.529, 4.662, 5.827], [7.095, 8.518, 17.558], [3.878, 6.755, 21.939], [6.366, 1.509, 23.698], [3.879, 10.254, 21.941], [1.555, 1.397, 17.497], [6.408, 6.755, 21.741], [1.161, 6.751, 21.762], [4.971, 4.73, 20.077], [6.365, 5.006, 23.696], [3.566, 1.501, 23.759], [1.669, 3.492, 18.224], [8.806, 8.503, 23.762], [1.12, 5.002, 23.718], [6.366, 8.512, 23.691], [9.135, 3.248, 21.947], [0.685, 7.691, 15.551], [9.456, 6.857, 15.844], [1.112, 5.497, 18.488], [8.744, 5.294, 12.145], [2.36, 1.382, 19.457], [7.018, 0.562, 14.475], [6.408, 10.262, 21.737], [2.417, 6.752, 23.342], [2.835, 6.854, 17.935], [4.093, 6.595, 19.45], [1.869, 8.563, 16.961], [10.253, 1.5, 22.242], [6.713, 3.605, 19.551], [7.658, 10.253, 23.326], [4.363, 3.038, 18.129], [1.162, 10.253, 21.761], [5.007, 1.279, 20.113], [2.979, 10.351, 17.432], [2.417, 3.251, 23.341], [7.752, 5.079, 20.123], [10.25, 5.0, 22.244], [9.376, 5.168, 14.464], [7.658, 6.753, 23.328], [2.417, 10.252, 23.342], [9.135, 10.251, 21.945], [7.463, 8.56, 19.619], [4.374, 8.444, 20.139], [6.41, 3.251, 21.739], [3.172, 3.266, 19.694], [5.705, 8.462, 15.834], [8.417, 8.783, 15.819], [7.658, 3.249, 23.328], [3.566, 8.502, 23.758], [4.997, 5.005, 22.222], [3.984, 3.388, 16.228], [6.864, 10.623, 19.665], [1.162, 3.246, 21.76], [3.881, 3.254, 21.943], [8.615, 6.797, 19.788], [3.675, 10.236, 19.331], [10.268, 5.491, 19.894], [4.996, 8.506, 22.22], [4.998, 1.504, 22.222], [0.035, 5.262, 16.725], [1.121, 8.504, 23.719], [8.804, 4.999, 23.76], [1.834, 9.056, 19.25], [10.251, 8.502, 22.244], [8.507, 6.998, 17.777], [7.96, 10.36, 17.829], [2.587, 5.206, 19.889], [1.122, 1.504, 23.719], [8.808, 1.499, 23.76], [10.131, 8.409, 20.164], [9.136, 6.752, 21.95], [3.564, 5.004, 23.757], [0.464, 7.54, 18.195], [8.772, 7.195, 13.673], [9.094, 0.419, 16.103], [5.274, 2.397, 15.175], [4.511, 10.4, 15.17], [4.73, 1.149, 12.932], [0.658, 8.386, 19.291], [6.92, 4.291, 17.641], [3.359, 8.33, 15.52], [9.926, 0.162, 13.914], [2.544, 4.726, 15.42], [3.261, 6.234, 13.868], [4.459, 9.109, 15.482], [2.345, 2.206, 15.88], [7.806, 9.257, 13.34], [5.772, 6.724, 18.195], [0.467, 10.203, 16.999], [5.394, 6.826, 14.154], [5.976, 7.214, 15.231], [8.947, 5.869, 13.354], [0.64, 3.809, 15.186], [7.705, 1.893, 19.608], [5.518, 9.895, 18.342]]}, "run_times": ["melt and quench of 2 cells with the learned potential PET-MAD, 64 runs (166 atoms): 3,548 to 6,232 s each on 4 vCPUs (AMD EPYC, Intel Xeon).", "r²SCAN relaxation, 127 runs (166 atoms): 503 to 9,206 s each on 16 vCPUs (AMD EPYC, Intel Xeon).", "HSE06 single point, 4 runs (166 atoms): 653 to 1,732 s each on 16 vCPUs (AMD EPYC, Intel Xeon)."]}